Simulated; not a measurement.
{"series": "added X (1.3 per nm², or 1/12 for each (1×1) cell of the unreconstructed face), on bare Rh(111)", "what_changes": "the halogen X", "about": "These values are gathered from the members' own records, and the series may have further members that aren't given here. A pair of members is compared in the methods that have both. The methods disagree on it if two put it in opposite orders, each by more than any stated margin, and it's otherwise too close to tell if one is within that margin. Signs are counted likewise. A percentage is null where the mean size is within the margin. Agreement between methods doesn't show that they're right.", "quantities": [{"quantity": "the mean energy of 1/2 X₂(g) → X(surface), in eV", "methods_and_checks": ["r²SCAN+rVV10, on the lowest structures that a search on learned potentials and DFT's relaxations found. A mean or a change counts from the starting surface. RPBE and rev-vdW-DF2 are single points on the r²SCAN+rVV10 structures and lattice, and of those only rev-vdW-DF2 has dispersion. The cell keeps the untreated lattice, so a modified layer can be strained. Energies have no zero-point, thermal or spin–orbit terms, and none is a barrier. Against measurements, r²SCAN+rVV10 overbound atoms on metals by a mean 12% of their bonds (28% for halogens), where RPBE erred by 5%, and its shifts of levels were off by 38%. Both missed our marks."], "members": [{"member": "F", "note": "The added atoms lie on the surface, and break none of its back bonds. Its own record lists a doubt.", "r²SCAN+rVV10": -2.86, "RPBE": -2.2, "rev-vdW-DF2": -2.58}, {"member": "Cl", "note": "The added atoms lie on the surface, and break none of its back bonds. Its own record lists a doubt.", "r²SCAN+rVV10": -2.44, "RPBE": -1.64, "rev-vdW-DF2": -2.18}, {"member": "Br", "note": "The added atoms lie on the surface, and break none of its back bonds. Its own record lists a doubt.", "r²SCAN+rVV10": -2.42, "RPBE": -1.58, "rev-vdW-DF2": -2.15}, {"member": "I", "note": "The added atoms lie on the surface, and break none of its back bonds. Its own record lists a doubt.", "r²SCAN+rVV10": -2.52, "RPBE": -1.62, "rev-vdW-DF2": -2.26}], "agreement": {"margin": 0.03, "all methods": {"on_each_member's_sign": {"agree": 4, "disagree": 0}, "on_each_pair's_order": {"agree": 4, "disagree": 0, "too_close_to_tell": 2}}, "RPBE against r²SCAN+rVV10": {"on_each_member's_sign": {"agree": 4, "disagree": 0}, "on_each_pair's_order": {"agree": 4, "disagree": 0, "too_close_to_tell": 2}, "mean_difference": 0.8, "mean_absolute_difference_as_percent_of_the_mean_size": 31.2, "mean_absolute_difference_in_changes_between_members_as_percent_of_their_mean_size": 54.3}, "rev-vdW-DF2 against r²SCAN+rVV10": {"on_each_member's_sign": {"agree": 4, "disagree": 0}, "on_each_pair's_order": {"agree": 5, "disagree": 0, "too_close_to_tell": 1}, "mean_difference": 0.267, "mean_absolute_difference_as_percent_of_the_mean_size": 10.4, "mean_absolute_difference_in_changes_between_members_as_percent_of_their_mean_size": 5.0}}}, {"quantity": "the change of the work function, in eV", "methods_and_checks": ["r²SCAN+rVV10, on the lowest structures that a search on learned potentials and DFT's relaxations found. A mean or a change counts from the starting surface. RPBE and rev-vdW-DF2 are single points on the r²SCAN+rVV10 structures and lattice, and of those only rev-vdW-DF2 has dispersion. The cell keeps the untreated lattice, so a modified layer can be strained. Energies have no zero-point, thermal or spin–orbit terms, and none is a barrier. Against measurements, r²SCAN+rVV10 overbound atoms on metals by a mean 12% of their bonds (28% for halogens), where RPBE erred by 5%, and its shifts of levels were off by 38%. Both missed our marks."], "members": [{"member": "F", "note": "Its own record lists a doubt.", "r²SCAN+rVV10": 0.23, "RPBE": 0.2, "rev-vdW-DF2": 0.19}, {"member": "Cl", "note": "Its own record lists a doubt.", "r²SCAN+rVV10": -0.03, "RPBE": -0.05, "rev-vdW-DF2": -0.09}, {"member": "Br", "note": "Its own record lists a doubt.", "r²SCAN+rVV10": -0.17, "RPBE": -0.18, "rev-vdW-DF2": -0.24}, {"member": "I", "note": "Its own record lists a doubt.", "r²SCAN+rVV10": -0.39, "RPBE": -0.4, "rev-vdW-DF2": -0.48}], "agreement": {"margin": 0.03, "all methods": {"on_each_member's_sign": {"agree": 3, "disagree": 0, "too_close_to_tell": 1}, "on_each_pair's_order": {"agree": 6, "disagree": 0}}, "RPBE against r²SCAN+rVV10": {"on_each_member's_sign": {"agree": 3, "disagree": 0, "too_close_to_tell": 1}, "on_each_pair's_order": {"agree": 6, "disagree": 0}, "mean_difference": -0.0175, "mean_absolute_difference_as_percent_of_the_mean_size": 8.5, "mean_absolute_difference_in_changes_between_members_as_percent_of_their_mean_size": 3.5}, "rev-vdW-DF2 against r²SCAN+rVV10": {"on_each_member's_sign": {"agree": 3, "disagree": 0, "too_close_to_tell": 1}, "on_each_pair's_order": {"agree": 6, "disagree": 0}, "mean_difference": -0.065, "mean_absolute_difference_as_percent_of_the_mean_size": 31.7, "mean_absolute_difference_in_changes_between_members_as_percent_of_their_mean_size": 8.0}}}, {"quantity": "the energy to take off Rh(g), in eV", "methods_and_checks": ["r²SCAN+rVV10. Each value is one local removal from the lowest structure that a search found, with ligands from within 5 Å. What stays behind was only relaxed, so a value is an upper bound, and can jump by several eV between members with the atom that was within reach and how well its hole heals. All the methods share those structures, so their agreement doesn't make such a jump a trend in etching. None has been checked against a measurement. RPBE and rev-vdW-DF2 are single points on the r²SCAN+rVV10 structures and lattice, and of those only rev-vdW-DF2 has dispersion. The cell keeps the untreated lattice, so a modified layer can be strained. Energies have no zero-point, thermal or spin–orbit terms, and none is a barrier."], "members": [{"member": "F", "note": "Bonds cut: 9 Rh–Rh and 1 Rh–F. Its own record lists a doubt.", "r²SCAN+rVV10": 6.84, "RPBE": 5.71, "rev-vdW-DF2": 7.05}, {"member": "Cl", "note": "Bonds cut: 9 Rh–Rh and 1 Rh–Cl. Its own record lists a doubt.", "r²SCAN+rVV10": 7.04, "RPBE": 5.88, "rev-vdW-DF2": 7.26}, {"member": "Br", "note": "Bonds cut: 9 Rh–Rh and 1 Rh–Br. Its own record lists a doubt.", "r²SCAN+rVV10": 7.08, "RPBE": 5.97, "rev-vdW-DF2": 7.32}, {"member": "I", "note": "Bonds cut: 9 Rh–Rh and 1 Rh–I. Its own record lists a doubt.", "r²SCAN+rVV10": 6.98, "RPBE": 6.02, "rev-vdW-DF2": 7.21}], "agreement": {"margin": 0.03, "all methods": {"on_each_member's_sign": {"agree": 4, "disagree": 0}, "on_each_pair's_order": {"agree": 4, "disagree": 2}}, "RPBE against r²SCAN+rVV10": {"on_each_member's_sign": {"agree": 4, "disagree": 0}, "on_each_pair's_order": {"agree": 4, "disagree": 2}, "mean_difference": -1.09, "mean_absolute_difference_as_percent_of_the_mean_size": 15.6, "mean_absolute_difference_in_changes_between_members_as_percent_of_their_mean_size": 79.5}, "rev-vdW-DF2 against r²SCAN+rVV10": {"on_each_member's_sign": {"agree": 4, "disagree": 0}, "on_each_pair's_order": {"agree": 6, "disagree": 0}, "mean_difference": 0.225, "mean_absolute_difference_as_percent_of_the_mean_size": 3.2, "mean_absolute_difference_in_changes_between_members_as_percent_of_their_mean_size": 12.8}}}]}